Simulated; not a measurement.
{"formula": "Co2HfGa", "space_group": "Fm-3m", "property": "surface energy and work function", "of": {"face": "(1 1 1)", "terminations": ["half a plane of Co, with Hf at 0.87 Å beneath it as cut", "half a plane of Co, with Ga at 0.87 Å beneath it as cut"]}, "method": {"name": "r²SCAN on a slab", "program": "dft", "known_error": "In our r²SCAN tests on four faces of Fe and Ni, work functions were 0.25 to 1.0 eV too low, and Fe's mean surface energy matched measurement; other magnets' are untested."}, "notes": ["The slab was started in the crystal's magnetic order, and no other was tried at the face.", "The surface stress is rough: in our test on one face of a metal, it went from 0.8 to 1.9 N/m with the mesh and the thickness.", "The moments are sizes, for each element's outermost atoms, however deep those lie. Each is within a sphere whose radius is about 0.4 of its atom's shortest bond, so a change in that bond at the face changes the value by that alone.", "The cut leaves half of one plane on each side, and a face that ends in a whole plane can have very different values.", "The slab's two sides differ, so its energy and stress are their means, and any pair of numbers is in the order of the terminations.", "The slab is bare and stoichiometric. A learned potential (PET-OMat) chose its cut and starting positions, from which r²SCAN relaxed it, with its middle held. A reconstruction may have been missed, and no other thickness was tried.", "The values leave out spin–orbit coupling.", "The remaining notes are on the crystal's structure and ground state.", "r²SCAN can give a metal moments that are too large, or that the real one lacks, and can choose the wrong order."], "caution": "The crystal's structure or ground state is in some doubt; see the notes after the results.", "structure": {"cell": {"a": 6.02}, "sites": [["Co", "8c", 0.25, 0.25, 0.25], ["Hf", "4a", 0, 0, 0], ["Ga", "4b", 0.5, 0.5, 0.5]], "relaxed_in": "r²SCAN", "starting_structure": "a calculated one from the Materials Project", "slab": {"atoms": 24, "thickness_A": 10.4, "surface_cell": {"a": 4.31, "b": 7.29, "gamma": 90.0}}}, "values": {"mean_surface_energy_J_per_m2": 2.56, "work_function_eV": [3.65, 4.18], "mean_tensile_surface_stress_averaged_over_directions_N_per_m": 2.2, "outer_atoms_move_out_from_slab_middle_A": [{"Co": -0.21}, {"Co": -0.19}], "moment_within_spheres_of_topmost_atoms_μB": [{"Co": 1.7}, {"Co": 1.9}], "their_moment_within_spheres_in_the_crystal_μB": [{"Co": 1.21}, {"Co": 1.21}]}, "ground_state": {"method": "r²SCAN", "program": "dft", "energy_above_hull_meV_per_atom": 0, "magnetic_order": "antiferromagnetic"}, "notes_on_the_results": {"notes": ["The cut breaks 19.1 Co–Co (2.94 to 3.05 Å), 19.1 Co–Ga (2.61 Å), 19.1 Co–Hf (2.61 Å) and 19.1 Hf–Ga (2.94 to 3.05 Å) bonds per nm², for the two new faces together.", "Another cut of this face gives 2.49 J/m², as the mean of its two sides.", "Another cut of this face gives 2.65 J/m².", "The remaining notes are on the crystal's structure and ground state.", "In its magnetic order, a distortion strains the crystal by up to 2.4%, which is averaged out in the structure that is given."]}, "run_times": {"this_property": ["The learned potential PET-OMat, first guess at the structure, which DFT may not use (8 atoms): 7 s on 4 vCPUs (Intel Xeon).", "The learned potential PET-OMat, screening and relaxations of candidate slabs, 3 runs (at most 96 atoms): from 29 s (1 face) to 67 s (8 faces) on 16 vCPUs, summing to 2.2 min.", "r²SCAN relaxation in a fixed cell, 6 runs (spin-polarised, cell with vacuum): from 25 s (16 atoms, 81 k-points, 4 steps) to 3.5 min (32 atoms, 36 k-points, 8 steps) on 16 vCPUs (AMD EPYC), summing to 14 min.", "r²SCAN single point, 11 runs (spin-polarised): from 17 s (8 atoms, 2,028 k-points) to 5.9 min (48 atoms, 52 k-points, cell with vacuum) on 16 vCPUs (AMD EPYC), summing to 19 min.", "Together these used 9.5 vCPU-hours.", "These runs were for 6 cuts of its faces together."]}}